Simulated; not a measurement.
{"formula": "SnS", "space_group": "Cmcm", "property": "vacancy", "of": {"defect": "S vacancy", "charge": 0}, "method": {"name": "r²SCAN+rVV10 supercell, relaxed in a fixed cell", "program": "dft", "known_error": "In 25 pure metals the vacancy's energy was 0.3 eV from the measured one on average and up to 1.1 eV off, and five vacancies other than O's in compounds with a gap were 0.2 to 1.1 eV too low; no alloy or metallic compound was checked, and of magnetic compounds only two oxides, whose O vacancies were 0.3 and 0.9 eV too high."}, "notes": ["It is in a supercell of 60 atoms that repeats every 10.9 Å.", "In the compound the chemical potential of S is at most its element's, and wherever it is lower, the vacancy costs less by as much.", "Only the neutral defect was calculated, though in a crystal with a gap a charged one may cost less.", "The values leave out spin–orbit coupling."], "caution": "The crystal's structure or ground state is in some doubt; see the notes after the results.", "values": {"formation_energy_with_its_atom_put_in_its_element_eV": 1.95, "the_same_with_no_atom_moved_eV": 2.52, "element_as": "orthorhombic S₈ (space group Fddd)", "change_of_net_moment_muB": 0.0}, "structure": {"cell": {"a": 3.718, "b": 11.409, "c": 5.657}, "sites": [["Sn", "4c", 0, 0.1469, 0.25], ["S", "4c", 0, 0.8034, 0.25]], "relaxed_in": "r²SCAN+rVV10", "starting_structure": "a calculated one from the Materials Project"}, "ground_state": {"method": "r²SCAN+rVV10", "program": "dft", "energy_above_hull_meV_per_atom": 112, "magnetic_order": "none"}, "notes_on_the_results": {"notes": ["Relaxing moves the nearest atoms: 4 Sn by between 1.04 Å inwards and 0.21 Å outwards. The distances that shorten by 0.4 Å or more, to under 3.6 Å, are 2 Sn–Sn from 4.12 to 3.32 Å.", "The crystal's gap in r²SCAN+rVV10 is 0.85 eV, and the vacancy leaves no level deep in it, and no free electrons or holes. Its filled levels lie in the valence band or near it, so any electrons that it frees lie that low, which doesn't rule out a deep donor.", "The vacancy is set against the supercell relaxed without it, which lies 0.06 eV under the undistorted crystal. A learned potential (PET-OMat) gave DFT its first guess. It also pushed the atoms around this vacancy to look for other minima, and the lowest that it reached in that way led DFT to the form that counts. Such a search can miss a still lower one. Also relaxed: the same site from its first guess, 0.31 eV higher (its largest move is Sn's 0.32 Å and its shortest new contact is Sn–Sn at 3.23 Å).", "The remaining notes are on the crystal's structure and ground state.", "The crystal lies 112 meV per atom above another structure of this formula, a measured one (COD 8104281) in space group Pnma.", "At its size, the gap in r²SCAN+rVV10 is typically 20 to 40% too narrow, by our tests, and can be under half the real one."]}, "run_times": {"this_property": ["The learned potential PET-OMat, relaxations of a supercell with a vacancy (59 atoms, 1 defect position): 68 s on 16 vCPUs (AMD EPYC).", "r²SCAN+rVV10 relaxation in a fixed cell, 4 runs (8 k-points): from 37 s (59 atoms, 5 steps) to 54 s (59 atoms, 8 steps) on 16 vCPUs (AMD EPYC), summing to 3.1 min.", "r²SCAN+rVV10 single point, 9 runs: from 23 s (59 atoms, 8 k-points) to 64 s (59 atoms, 8 k-points, spin-polarised) on 16 vCPUs (AMD EPYC), summing to 6.2 min.", "r²SCAN+rVV10 single point (4 atoms, 360 k-points): 8 s on 4 vCPUs (AMD EPYC).", "Together these used 2.8 vCPU-hours.", "Its runs, timed or not, include those on the perfect crystal, but not any shared ones behind its element's energy."]}}